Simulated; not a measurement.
{"fragment": "OH", "formula": "HO", "covered_by": "CO*, 10 in the cell, or 9.9 a nm²", "face": "Rh(111)", "about": "Part of a network of reactions for the thermal atomic layer deposition of Rh on itself. The slab was cut from the crystal at rev-vdW-DF2's lattice (a = 3.811 Å), and is 6.6 Å thick, with its lowest 50% of atoms held. In rev-vdW-DF2's tests of this slab with Cl, CO and an adatom, a finer k-mesh than the energies' moved an energy of adsorption by up to 0.01 eV (0.6%), a wider cell (where the site was the same) by 0.04 eV (2.1%), and more held layers by 0.06 eV (3.0%), where the percentages are of those energies' mean size. The clean slab has no moment in rev-vdW-DF2, but r²SCAN+rVV10 has a magnetic state that is 3 meV an atom lower, which isn't used.", "method": "Plane-wave PAW DFT in our DFT code. rev-vdW-DF2 made the structures and vibrations, from starts that learned potentials proposed, and r²SCAN+rVV10, optB88-vdW and RPBE are single points on those structures. optB88-vdW is close kin to rev-vdW-DF2, so their agreement shows little. RPBE has no dispersion, so it binds large fragments too weakly, to the slab and to each other. A star marks what is adsorbed. Energies are electronic, with no zero-point energy unless they say so. PET-MAD ran with D3 dispersion. The slab is Rh64, with its lowest 32 atoms held, in a cell of 1.01 nm² by 22.5 Å, with a dipole correction. Its k-mesh is 2×2 shifted for structures and 3×3 shifted for energies, which are extrapolated from a Gaussian smearing of 0.2 eV. Each energy had a search for lower electronic states. rev-vdW-DF2's also tested for a magnet, and the other methods have spin only where it found one. In a bond or a structure the slab's atoms are marked (s) and the layer's (l), and z is from the slab's highest atom under the layer alone. Atoms count as bonded within 1.22 times the sum of their covalent radii plus 0.1 Å, and hollows of different stacking aren't told apart. Wavenumbers are with the slab held still, so by the reduced mass the stretch of a bond to one of its atoms is too low, by up to about half where that atom is much the lighter. The layer is held still too, so the stretch of a heavy atom's bond to one of its light atoms can be several times too low. The layer's copies are spectators, and whatever the equation names is added to them. Every structure has that same count, which stay whole on the slab but are arranged anew, and its energy is taken against the layer alone, as its own search arranged it, which needn't be the lowest way. What is added can squeeze the spectators into the rest of a small cell, which can cost more than on a wide face at this coverage. Only a metal atom that is added, bare or in a complex, may bond to spectators, and not if one of its ligands is their like. Any other bond to one counts as another species, and so as another step. Whether such a layer would form, or last at a process's temperature, isn't tested here.", "the_layer_alone_in_rev-vdW-DF2": {"copies_by_their_bonds": {"C to 3 Rh": 6, "C to 2 Rh": 2, "C to 1 Rh": 2}}, "known_errors": ["Against 9 binding energies of H, O and small molecules on Ru, Rh and Ir, derived from measurements, the mean absolute error was 0.33 eV (29% of the mean size) in rev-vdW-DF2, 0.49 (43%) in r²SCAN+rVV10, 0.33 (29%) in optB88-vdW and 0.29 (25%) in RPBE. In rev-vdW-DF2, all of them were too strong. RPBE's error is mostly that of NH₃ and two alkanes, which it binds too weakly or not at all. In rev-vdW-DF2, 7 differences between them of over 0.2 eV (0.61 on average) were 25% off, and 100% had the right sign. So rev-vdW-DF2 missed our pass mark (0.2 eV and 25%, with differences under 50% off and 85% right in sign). Trends between faces are barely tested. No measured case had a halogen, a precursor or a large ligand, or was on Mo or a compound.", "That check is of clean faces. Among spectators only two values were checked, water's binding among O on Ru and CO's barrier to burning among O on Rh (with 0.44 of a layer, against the measured 0.5), and the mean absolute error was 0.18 eV (20% of the mean size) in rev-vdW-DF2, 0.33 (37%) in r²SCAN+rVV10, 0.18 (21%) in optB88-vdW and 0.27 (30%) in RPBE. These are too few for a pass.", "A lower arrangement may exist. A fragment that is no step's reactant has seldom had such a start.", "Of 161 random states and tops on covered faces, a search twice as long from another seed found one lower by over 0.1 eV for 29 (18%), by 1.12 eV at most, and only a higher one for 25. It found one for 1 of the 2 that had none.", "In 14 random cases with no spin in the narrower cells, VASP's r²SCAN+rVV10 gave the saddles' heights over their two ends within 0.008 eV of this program's on average (1.0% of their mean size), and 0.04 eV at worst."], "search": "The learned potential PET-MAD relaxed 56 starts, and then 32 changes to the lowest. Some were set aside, as it bonded to a spectator (2 starts). Another learned potential relaxed the lowest again. DFT relaxed 5 of the proposed structures.", "reaction": "H2O(g) → OH* + 0.5 H2(g)", "its_energy_eV": {"covered": {"rev-vdW-DF2": 0.3, "r²SCAN+rVV10": 0.03, "optB88-vdW": 0.22, "RPBE": 1.01, "range": "0.98 eV, 251% of their mean size (0.27 eV without RPBE)", "signs": "too near zero to tell"}, "clean": {"rev-vdW-DF2": -0.02, "r²SCAN+rVV10": -0.18, "optB88-vdW": -0.05, "RPBE": 0.53}}, "rise_from_the_clean_face_eV": {"rev-vdW-DF2": 0.31, "r²SCAN+rVV10": 0.22, "optB88-vdW": 0.26, "RPBE": 0.48, "range": "0.26 eV, 82% of their mean size (0.09 eV without RPBE)", "signs": "agree"}, "in_rev-vdW-DF2": {"bonded": "O to 3 Rh", "bonded_on_the_clean_face": "O to 3 Rh", "bonds_to_the_slab_Å": {"O1–Rh(s)": [2.14, 2.14, 2.15]}, "own_bonds_Å": {"O1–H2": 0.98}, "bader_charge_e": -0.42, "bader_charges_e": {"O1": -1.02, "H2": 0.6}, "work_function_eV": {"the_layer_alone": 7.07, "with_it": 6.74}, "wavenumbers_cm-1": "232 237 402 546 550 3552", "to_the_nearest_spectators_Å": ["O1–C(l) 3.12", "O1–C(l) 3.14", "O1–C(l) 3.14"], "structure_Å": "O1 0.00 0.00 1.30; H2 0.00 0.00 2.28; Rh(s) 1.37 0.80 -0.14; Rh(s) -1.37 0.79 -0.15; Rh(s) 0.00 -1.59 -0.14; C(l) 2.67 -1.54 1.75; C(l) -0.03 3.10 1.77; C(l) -2.70 -1.53 1.77"}, "run_times": ["a search for a fragment's layers with the learned potential PET-MAD (104 atoms): 1,546 s on 16 vCPUs (AMD EPYC).", "anneals by molecular dynamics, and relaxations with a learned potential, and not DFT (84 atoms): 80 s on one shared H100.", "relaxations with a learned potential, and not DFT, 2 runs (84 to 86 atoms): 2 s each on one shared H100.", "rev-vdW-DF2 relaxation of a slab in our DFT code, 9 runs (84 to 86 atoms): 51 to 186 s each on 16 vCPUs (AMD EPYC, Intel Xeon).", "rev-vdW-DF2 single point on a slab in our DFT code, with a search for lower electronic states, 4 runs (84 to 86 atoms): 41 to 250 s each on 16 vCPUs (AMD EPYC, Intel Xeon).", "a search for a fragment's poses with the learned potential PET-MAD (66 atoms): 67 s on 16 vCPUs (AMD EPYC).", "a search for a fragment's poses among spectators with the learned potential PET-MAD (86 atoms): 301 s on 16 vCPUs (Intel Xeon).", "r²SCAN+rVV10 single point on a slab in our DFT code, with a search for lower electronic states, 2 runs (84 to 86 atoms): 127 to 454 s each on 16 vCPUs (AMD EPYC, Intel Xeon).", "optB88-vdW single point on a slab in our DFT code, with a search for lower electronic states, 2 runs (84 to 86 atoms): 56 to 64 s each on 16 vCPUs (AMD EPYC).", "RPBE single point on a slab in our DFT code, with a search for lower electronic states, 2 runs (84 to 86 atoms): 76 to 125 s each on 16 vCPUs (Intel Xeon).", "rev-vdW-DF2 force constants of an adsorbate by finite differences in our DFT code (86 atoms): 144 s on 16 vCPUs (AMD EPYC)."]}